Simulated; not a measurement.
{"material": "amorphous Al₉₃Sr₇ oxynitride with 30% N", "family": "amorphous high-κ oxides", "design": {"base": "Al", "second": "Sr", "second_percent": 7, "third": null, "third_percent": 0, "fourth": null, "fourth_percent": 0, "nitrogen": 30}, "nominal_atomic_percent": {"Al": 40.9, "N": 16.81, "O": 39.22, "Sr": 3.08}, "method": "One cell of this glass, which learned potentials quenched from the melt and DFT then relaxed. One cell's values scatter about the glass's. Springs kept the hot anions from pairing. So fast a quench leaves more disorder than a real glass has, and the composition may really crystallise or unmix. VASP then calculated the cells in r²SCAN+rVV10 at one k-point, without spin. A cell counts as relaxed if no force is over 0.15 eV/Å. A learned potential proposes how the ions follow a strain or a field, and directions in which it slides are pinned. That can leave one cell's modulus a fifth too high. The moduli are Voigt's averages, an upper bound. Neighbours are counted within 1.32 times the cation's usual distance to its three nearest anions, and their means are over the cations. The mean bond length averages each kind of bond's median. The formation energy is from the elements' crystals and molecules, whose runs had their own cutoff and k-meshes, with no correction. The electrons' responses are plain r²SCAN's. The spectrum is of independent electrons on a finer mesh, with the empty bands raised by HSE06's shift. Tauc's line is fitted where α is 30,000 to 200,000 per cm, and no gap is given where it ends well below the cells' lowest transitions. The index is at 633 nm, from ε∞ in a finite field, with that spectrum's dispersion.", "check_against_measurements": {"summary": "Against measurements on dense films and bulk glasses of oxides and oxynitrides, this method's mean error, and its root-mean-square error in a change, were: density 1% low and 5% (45 cases); Young's modulus 18% low and 21% (29 cases); index 1% high and 3% (34 cases); dielectric constant κ 3% low and 37% (76 cases); Tauc gap 13% low and 23% (31 cases, and 1 with no value). Over amorphous materials of all sorts, they were 1% high and 2% for 50 bond lengths, and 1% high and 13% for 53 coordination numbers. No formation energy or thermal conductivity was compared.", "properties": {"density": {"bar": "met", "least_change_taken_as_resolved": "12%"}, "Young's modulus": {"bar": "missed, with an error in a change of 21% (23% among films), against a bar of 11% and 64% for predicting no change", "least_change_taken_as_resolved": "26%"}, "refractive index": {"bar": "missed, with an error in a change of 4.1% among films, against a bar of 3.5% and 19% for predicting no change", "least_change_taken_as_resolved": "7%"}, "dielectric constant κ": {"bar": "missed, with an error in a change of 37% (45% among films), against a bar of 15% and 90% for predicting no change", "least_change_taken_as_resolved": "57%"}, "Tauc gap": {"bar": "missed, with an error in a change of 23%, against a bar of 9% and 39% for predicting no change", "least_change_taken_as_resolved": "26%"}, "mean bond length": {"bar": "missed, with an error in a change of 2.7% among films, against a bar of 2% and 22% for predicting no change", "least_change_taken_as_resolved": "4%"}, "mean coordination number": {"bar": "missed, with an error in a change of 13% (15% among films), against a bar of 10% and 69% for predicting no change", "least_change_taken_as_resolved": "17%"}}}, "atoms_in_the_cell": {"Al": 41, "N": 17, "O": 39, "Sr": 3}, "density_g_per_cm3": 3.234, "youngs_modulus_gpa": 166.97, "mean_coordination": 4.432, "mean_bond_length_angstrom": 1.904, "formation_energy_ev_per_atom": -2.61, "static_dielectric_constant": 9.12, "refractive_index": 1.809, "tauc_gap_ev": 4.515, "bulk_modulus_gpa": 120.18, "shear_modulus_gpa": 65.817, "electronic_dielectric_constant": 3.198, "hse06_gap_between_levels_at_gamma_ev": 4.223, "failures": [], "structure_from_the_learned_potential": {"cubic_cell_side_angstrom": 10.472, "positions_angstrom": {"Al": [[5.399, 1.101, 7.871], [8.611, 1.308, 1.335], [6.241, 10.062, 2.915], [1.787, 7.903, 0.796], [2.485, 6.944, 3.436], [1.449, 7.962, 8.481], [10.384, 10.074, 6.923], [4.74, 7.111, 1.531], [10.462, 5.234, 9.603], [7.807, 0.212, 8.648], [8.853, 0.712, 4.124], [10.427, 4.892, 5.618], [8.196, 7.387, 6.2], [6.257, 2.152, 4.995], [3.129, 10.193, 6.713], [5.062, 4.13, 0.743], [7.294, 8.903, 0.817], [5.763, 1.045, 0.522], [0.689, 0.225, 9.558], [9.054, 2.271, 6.517], [0.827, 7.801, 5.812], [9.553, 2.634, 9.533], [1.423, 2.627, 7.37], [0.212, 4.366, 2.429], [9.426, 6.81, 1.515], [0.675, 1.454, 1.8], [8.078, 4.581, 4.603], [8.771, 8.004, 9.065], [3.282, 5.89, 9.66], [3.387, 9.807, 2.16], [2.596, 4.859, 1.493], [7.131, 7.221, 3.522], [3.992, 2.745, 6.287], [8.089, 4.479, 0.268], [6.115, 9.955, 5.645], [4.976, 7.391, 5.529], [3.243, 10.334, 9.756], [2.993, 5.677, 6.667], [2.076, 2.995, 10.26], [5.035, 4.929, 3.817], [10.242, 8.442, 3.263]], "N": [[6.756, 5.468, 3.78], [4.095, 10.333, 8.234], [10.098, 1.069, 0.265], [1.508, 3.197, 1.671], [4.808, 3.36, 4.716], [9.691, 5.125, 1.03], [7.736, 3.067, 5.578], [6.219, 8.162, 2.166], [3.463, 4.196, 10.28], [3.14, 7.997, 2.066], [1.787, 9.112, 9.876], [1.548, 9.027, 6.916], [6.717, 8.026, 5.202], [7.018, 0.514, 4.31], [0.769, 3.538, 9.103], [4.339, 5.283, 2.119], [7.155, 0.195, 1.425]], "O": [[4.747, 6.229, 6.867], [4.559, 10.392, 3.284], [8.447, 7.603, 0.349], [6.447, 4.886, 0.011], [8.652, 1.815, 8.196], [1.93, 0.327, 2.321], [1.236, 8.015, 4.146], [4.343, 10.327, 0.662], [9.649, 8.403, 5.963], [5.217, 2.484, 1.329], [5.15, 1.085, 5.991], [1.582, 5.541, 2.854], [2.228, 1.268, 10.023], [0.039, 3.325, 6.422], [8.847, 4.496, 9.109], [4.494, 7.02, 10.242], [8.239, 2.762, 0.429], [8.846, 5.725, 5.869], [9.612, 0.747, 5.747], [9.487, 9.634, 8.476], [7.743, 7.208, 7.876], [2.705, 3.954, 6.805], [2.618, 1.499, 6.314], [6.837, 10.286, 7.234], [10.4, 6.994, 8.923], [7.312, 9.207, 9.567], [4.396, 9.046, 5.877], [0.68, 0.98, 7.912], [6.389, 1.167, 9.374], [5.035, 2.838, 7.724], [9.839, 4.441, 3.978], [0.291, 7.935, 1.656], [8.907, 7.22, 3.166], [9.557, 1.843, 2.801], [2.576, 6.575, 8.195], [9.446, 9.881, 3.206], [1.831, 6.168, 0.248], [1.252, 6.067, 5.967], [3.765, 6.405, 4.594]], "Sr": [[3.507, 2.107, 3.096], [6.69, 4.59, 7.79], [5.468, 8.218, 8.376]]}}, "structure_relaxed_by_dft": {"cubic_cell_side_angstrom": 10.464, "positions_angstrom": {"Al": [[5.4, 1.097, 7.868], [8.597, 1.309, 1.334], [6.232, 10.051, 2.92], [1.799, 7.895, 0.788], [2.48, 6.935, 3.437], [1.447, 7.945, 8.463], [10.376, 10.067, 6.911], [4.741, 7.104, 1.528], [10.45, 5.221, 9.582], [7.804, 0.224, 8.648], [8.85, 0.711, 4.115], [10.412, 4.892, 5.623], [8.186, 7.389, 6.201], [6.257, 2.148, 4.989], [3.119, 10.182, 6.709], [5.058, 4.123, 0.754], [7.291, 8.894, 0.822], [5.751, 1.05, 0.531], [0.67, 0.21, 9.532], [9.048, 2.269, 6.51], [0.819, 7.797, 5.797], [9.543, 2.633, 9.526], [1.417, 2.631, 7.366], [0.212, 4.354, 2.43], [9.431, 6.8, 1.507], [0.671, 1.446, 1.785], [8.074, 4.579, 4.598], [8.766, 7.997, 9.06], [3.288, 5.876, 9.634], [3.382, 9.8, 2.169], [2.594, 4.858, 1.481], [7.135, 7.216, 3.517], [3.993, 2.735, 6.286], [8.086, 4.48, 0.265], [6.104, 9.953, 5.642], [4.982, 7.386, 5.533], [3.235, 10.333, 9.754], [3.004, 5.676, 6.632], [2.075, 2.988, 10.251], [5.037, 4.917, 3.809], [10.24, 8.442, 3.239]], "N": [[6.754, 5.464, 3.766], [4.087, 10.332, 8.231], [10.076, 1.057, 0.257], [1.502, 3.191, 1.661], [4.81, 3.36, 4.719], [9.698, 5.113, 1.014], [7.725, 3.071, 5.576], [6.216, 8.158, 2.172], [3.464, 4.185, 10.275], [3.145, 7.987, 2.069], [1.785, 9.105, 9.86], [1.551, 9.021, 6.907], [6.716, 8.027, 5.192], [7.015, 0.517, 4.308], [0.769, 3.532, 9.091], [4.334, 5.283, 2.123], [7.141, 0.195, 1.428]], "O": [[4.767, 6.211, 6.865], [4.553, 10.39, 3.293], [8.443, 7.591, 0.347], [6.44, 4.883, 0.02], [8.644, 1.81, 8.188], [1.913, 0.314, 2.329], [1.229, 8.01, 4.133], [4.334, 10.321, 0.67], [9.638, 8.406, 5.977], [5.203, 2.482, 1.355], [5.148, 1.093, 5.991], [1.588, 5.528, 2.851], [2.211, 1.264, 10.025], [0.038, 3.322, 6.411], [8.837, 4.482, 9.097], [4.492, 7.011, 10.232], [8.232, 2.767, 0.436], [8.831, 5.729, 5.861], [9.6, 0.743, 5.74], [9.501, 9.626, 8.484], [7.731, 7.208, 7.873], [2.704, 3.951, 6.784], [2.614, 1.495, 6.294], [6.828, 10.286, 7.236], [10.391, 6.983, 8.908], [7.321, 9.208, 9.564], [4.395, 9.036, 5.883], [0.685, 0.98, 7.896], [6.381, 1.167, 9.374], [5.03, 2.836, 7.727], [9.833, 4.442, 3.979], [0.299, 7.933, 1.638], [8.908, 7.215, 3.157], [9.555, 1.841, 2.798], [2.586, 6.572, 8.169], [9.424, 9.87, 3.189], [1.85, 6.167, 0.244], [1.247, 6.065, 5.957], [3.743, 6.405, 4.619]], "Sr": [[3.469, 2.106, 3.137], [6.677, 4.596, 7.784], [5.458, 8.216, 8.383]]}}, "run_times": ["melt and quench on the learned potential PET-MAD-S 1.6 (with VASP's single points, to correct its pressure), 6 runs (98 to 100 atoms): 4,110 to 6,806 s each on 4 vCPUs (AMD EPYC, Intel Xeon).", "r²SCAN+rVV10 relaxation in VASP, 6 runs (98 to 100 atoms): 275 to 511 s each on 16 vCPUs (AMD EPYC, Intel Xeon).", "r²SCAN response to a field in VASP, 4 runs (98 to 100 atoms): 766 to 903 s each on 16 vCPUs (AMD EPYC).", "r²SCAN+rVV10 force constants in VASP, 4 runs (98 to 100 atoms): 467 to 873 s each on 16 vCPUs (AMD EPYC, Intel Xeon).", "r²SCAN+rVV10 elastic constants in VASP, 6 runs (98 to 100 atoms): 464 to 1,446 s each on 16 vCPUs (AMD EPYC, Intel Xeon).", "HSE06 levels in VASP, 4 runs (98 to 100 atoms): 77 to 100 s each on 16 vCPUs (AMD EPYC, Intel Xeon).", "r²SCAN optical spectrum in VASP, 4 runs (98 to 100 atoms): 294 to 561 s each on 16 vCPUs (AMD EPYC, Intel Xeon)."]}